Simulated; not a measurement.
{"formula": "HfP2O6Cl2", "space_group": "P-3m1", "property": "effective masses", "method": {"name": "r²SCAN+rVV10 without spin–orbit coupling or phonons, as the bare bands' conductivity masses, averaged over each edge's carriers at 300 K", "program": "The DFT code and BoltzTraP2 26.3.1", "known_error": "We have no test on bands as narrow as its holes', whose masses depend strongly on the functional, and whose real carriers often hop as small polarons, while in our tests the electrons' masses of 12 semiconductors were 8% off HSE06's."}, "notes": ["A carrier's mass is the harmonic mean over directions.", "The distance to the next band is the least at one k-point, among the states within 0.1 eV of the edge.", "Values are capped at 50 mₑ. A heavier mass is only rough, and the interpolation's noise can make it far too light.", "The remaining notes are on the crystal's structure and ground state.", "The gap in r²SCAN+rVV10 is typically 20 to 30% too narrow, by our tests."], "values": {"electron_mass_mₑ": 1.1, "electron_masses_by_direction_mₑ": {"in the ab plane": 0.77, "along c": "over 50"}, "electron_density_of_states_mass_mₑ": 2.6, "effective_density_of_conduction_states_at_300_K_per_cm3": 1.1e+20, "conduction_bottom_at": "Γ", "distance_to_the_next_conduction_band_eV": 0.5, "hole_mass_mₑ": 7.7, "hole_masses_by_direction_mₑ": {"in the ab plane": 9.4, "along c": 5.7}, "hole_density_of_states_mass_mₑ": 14, "effective_density_of_valence_states_at_300_K_per_cm3": 1.3e+21, "valence_top_at": "M", "distance_to_the_next_valence_band_eV": 0.16}, "structure": {"cell": {"a": 5.483, "c": 6.612}, "sites": [["Hf", "1a", 0, 0, 0], ["P", "2d", "1/3", "2/3", 0.2383], ["O", "6i", 0.1803, 0.8197, 0.173], ["Cl", "2d", "1/3", "2/3", 0.5409]], "relaxed_in": "r²SCAN+rVV10", "starting_structure": "a calculated one from the Open Quantum Materials Database"}, "ground_state": {"method": "r²SCAN+rVV10", "program": "dft", "energy_above_hull_meV_per_atom": 19, "magnetic_order": "none"}, "notes_on_the_results": {"notes": ["Electrons, whose edge lies at Γ: 0.77 mₑ in the ab plane and 360 along c, with a harmonic mean of 1.15. Their density-of-states mass, with all bands and valleys, is 2.62 mₑ. At the edge's own wavevector, the next band lies 0.64 eV higher. Among the states within 0.1 eV of the edge, that vertical distance falls to about 0.50 eV."]}, "run_times": {"this_property": ["r²SCAN+rVV10 single point with band energies, 2 runs (11 atoms, 72 k-points): 8 s (bands at 1 k-point) and 18 s (bands at 55 k-points) on 4 vCPUs (Intel Xeon).", "r²SCAN+rVV10 single point with band energies, 4 runs (11 atoms, 72 k-points): from 10 s (bands at 120 k-points) to 15 s (bands at 151 k-points) on 16 vCPUs (Intel Xeon), summing to 50 s.", "BoltzTraP2, band interpolation and Boltzmann transport (11 atoms, 4 bands, 286 irreducible k-points): 8 s on 4 vCPUs (AMD EPYC).", "Together these used 16 vCPU-minutes."]}}